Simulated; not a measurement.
{"formula": "BaMo0.2Sn0.8(PO4)2", "space_group": "C2/m", "property": "random alloy", "of": {"alloy": "BaMo1-xSnx(PO4)2", "x": 0.8}, "method": {"name": "r²SCAN+U (U = 2.7 eV on Mo) on a special quasirandom cell of 120 atoms, at 0 K and without the entropy of mixing; the gap is HSE06's without spin–orbit coupling, from that cell's highest filled level to its lowest empty one", "program": "The DFT code, and icet 4.0 for the arrangement", "known_error": "In our one test on a magnet of a 4d or 5d metal HSE06's gap was about 2 eV wider than the measured one, and in 44 magnetic insulators of 3d metals it missed by 0.7 eV on average."}, "notes": ["The gap is that of one small arrangement, whose outermost levels may lie on a few atoms, so it can differ in a larger cell.", "In our tests two codes' mixing energies differed by up to 1.3 meV per atom, which here would be 0.10 eV in the interaction parameter.", "r²SCAN+U can choose the wrong magnetic order for an end member, or give one to a crystal that really has none.", "The cell holds only 2 Mo atoms, so it is a rough stand-in for a random alloy.", "The distances are means over each shared site's 6 nearest atoms."], "structure": {"cell": {"a": 8.218, "b": 5.267, "c": 7.904, "beta": 94.78}, "sites": [["Ba", "2a", 0, 0, 0], [{"Mo": 0.2, "Sn": 0.8}, "2c", 0, 0, 0.5], ["P", "4i", 0.3712, 0, 0.7085], ["O", "4i", 0.2409, 0, 0.5585], ["O", "4i", 0.312, 0, 0.8844], ["O", "8j", 0.0206, 0.2606, 0.3098]], "relaxed_in": "r²SCAN+U", "starting_structure": "one between the relaxed BaMo(PO4)2 and BaSn(PO4)2, both begun in the structure of BaMo(PO4)2, which is a measured one from the Crystallography Open Database"}, "values": {"band_gap_eV": 2.12, "mixing_energy_meV_per_atom": 0.3, "interaction_parameter_eV_per_shared_site": 0.019, "formation_energy_eV_per_atom": -2.693, "net_spin_moment_μB_per_atom": null, "mean_sizes_of_spin_moments_in_atomic_spheres_μB": {"Mo": 1.11}, "density_g_per_cm3": 4.3, "volume_Å3_per_atom": 14.2, "volume_above_vegards_law_percent": 0.0, "mean_nearest_neighbour_distances_Å": {"Mo–O": 2.03, "Sn–O": 2.04}}, "ground_state": {"method": "r²SCAN+U", "program": "dft", "energy_above_hull_meV_per_atom": 0}, "notes_on_the_results": {"notes": ["The cell's spins were started in the antiferromagnetic order that was found for BaMo(PO4)2, with its ions' orbitals filled as in the end members. No other start was tried, so a lower state may exist, and a real alloy's spins may be disordered. The mixing energy is taken from each end member's own lowest state, which for BaSn(PO4)2 has no moments.", "The cell's net moment of 0.03 μB per atom doesn't count as a value, since it depends on how this one arrangement shares the atoms between the two directions of spin.", "The structure is the supercell's average, in BaMo(PO4)2's symmetry, and the atoms lie up to 0.04 Å from its sites. A learned potential took the relaxation's first steps, and DFT finished it.", "The formation energy is relative to bcc Ba, Mo's fitted energy, grey Sn, black P (measured enthalpies usually start from red P or else from white P, which lies higher) and O₂'s fitted energy."]}, "run_times": {"this_property": ["r²SCAN+U single point, 13 runs: from 5 s (12 atoms, 63 k-points, light settings) to 23 s (12 atoms, 60 k-points, spin-polarised) on 4 vCPUs, summing to 2.6 min.", "r²SCAN+U single point, 9 runs (spin-polarised): from 7 s (24 atoms, 36 k-points, light settings) to 39 s (24 atoms, 120 k-points) on 16 vCPUs (AMD EPYC), summing to 2.3 min.", "r²SCAN+U search for the lowest filling of the orbitals, 3 runs (spin-polarised, light settings): from 21 s (24 atoms, 12 k-points) to 67 s (12 atoms, 18 k-points) on 4 vCPUs, summing to 2.2 min.", "r²SCAN+U relaxation, 3 runs (spin-polarised): from 14 s (12 atoms, 63 k-points, 8 steps) to 39 s (24 atoms, 45 k-points, 12 steps) on 16 vCPUs, summing to 68 s.", "r²SCAN+U single point with band energies, 2 runs (24 atoms, 120 k-points, spin-polarised): 24 s (bands at 45 k-points) and 40 s (bands at 147 k-points) on 16 vCPUs (AMD EPYC).", "The learned potential PET-MAD, first guess at the structure, which DFT may not use (24 atoms): 11 s on 4 vCPUs (Intel Xeon).", "r²SCAN single point, 3 runs: from 16 s (12 atoms, 224 k-points) to 73 s (24 atoms, 128 k-points) on 16 vCPUs (Intel Xeon), summing to 1.8 min.", "r²SCAN relaxation (24 atoms, 36 k-points, 6 steps): 41 s on 16 vCPUs (Intel Xeon).", "r²SCAN single point with band energies, 2 runs (12 atoms, 224 k-points): 6 s (bands at 29 k-points) and 7 s (bands at 202 k-points) on 16 vCPUs (AMD EPYC).", "The learned potential PET-OMat, relaxations of the shaken end members, with the choice of their supercell (120 atoms): 53 s on 4 vCPUs (AMD EPYC).", "icet and the learned potential PET-OMat, search for a special quasirandom structure, and its relaxation to start DFT from (120 atoms): 38 s on 4 vCPUs (AMD EPYC).", "r²SCAN+U relaxation (120 atoms, 8 k-points, spin-polarised, 7 steps): 7.9 min on 16 vCPUs (Intel Xeon).", "r²SCAN+U single point (120 atoms, 30 k-points, spin-polarised): 4.4 min on 16 vCPUs (AMD EPYC).", "r²SCAN+U single point with band energies, 2 runs (120 atoms, 30 k-points, spin-polarised): 14 min (bands at 57 k-points) and 20 min (bands at 54 k-points) on 16 vCPUs.", "HSE06 single point with band energies, 2 runs (120 atoms, 4 k-points, bands at 2 k-points, spin-polarised): 6.6 to 8.5 min each on 32 vCPUs (Intel Xeon).", "PBEsol+U single point, 2 runs (120 atoms, 2 k-points, spin-polarised): 36 to 43 s each on 16 vCPUs (Intel Xeon).", "PBEsol+U search for the lowest filling of the orbitals (120 atoms, 2 k-points, spin-polarised, light settings): 15 min on 16 vCPUs (Intel Xeon).", "Together these used 27 vCPU-hours.", "Its runs, timed or not, include those on its pure end members."]}}